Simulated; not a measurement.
{"formula": "TiIr8", "space_group": "I4/mmm", "property": "relaxed structure and formation energy", "method": {"name": "r²SCAN", "program": "dft", "known_error": "On alloys and other crystals with few anions or none in our tests, it missed measured formation enthalpies by 0.05 eV per atom and volumes by 1.5% on average. Its competing phases and elements may have used any of our builds. Put on one zero, their energies agreed within 0.13 meV per atom in nine of ten, but about one magnetic run in fifty ended in another state."}, "notes": ["A learned potential took the relaxation's first steps, and DFT finished it. No distortion of lower symmetry was looked for, except any that an order of spins or orbitals brings, so the crystal may be unstable against one.", "The values with spin–orbit coupling rest on a further run, with no atom moved. All the others leave it out.", "The hull is built from a list of measured and predicted phases of these elements, in the same method. Most of those were relaxed by a learned potential and then loosely by DFT, which in a few left the potential's cell as it was.", "In our tests the cohesive energies of 22 transition metals missed by 0.4 eV per atom on average, and a compound carries its elements' errors in proportion.", "The states at the Fermi level are averaged over about 0.1 eV.", "A label such as Ir1 counts that element's sites, in the structure's order.", "The formation energy is relative to ω-Ti (lower in r²SCAN than its usual form) and fcc Ir.", "Our list of phases has no other structure of this formula, so none was compared."], "values": {"formation_energy_eV_per_atom": -0.294, "energy_above_hull_meV_per_atom": 70, "cohesive_energy_eV_per_atom": 7.15, "band_gap_eV": 0.0, "states_at_fermi_level_per_eV_per_atom": 1.03, "unenhanced_sommerfeld_coefficient_mJ_per_K2_per_mol_of_atoms": 2.42, "density_g_per_cm3": 20.51, "volume_Å3_per_atom": 14.26, "magnetic_order": "none", "formation_energy_with_spin_orbit_eV_per_atom": -0.3, "band_gap_with_spin_orbit_eV": 0.0, "states_at_fermi_level_with_spin_orbit_per_eV_per_atom": 0.96, "dimensions_of_bonding": 3, "is_polar": false, "nearest_neighbours_Å": {"Ir–Ir": 2.7, "Ti–Ir": 2.7}, "neighbours": {"Ti": "12 Ir (4 at 2.70 and 8 at 2.71 Å) [cuboctahedron]", "Ir1": "10 Ir at 2.70 to 2.75 Å and 2 Ti at 2.71 Å [cuboctahedron]", "Ir2": "1 Ti at 2.70 Å and 11 Ir at 2.71 to 2.76 Å [cuboctahedron]"}, "shortest_distances_of_other_pairs_Å": {"Ti–Ti": 3.86}, "lowest_mixture_of_other_formulas": [{"formula": "TiIr7", "space_group": "Fm-3m", "share_of_atoms": 0.889, "formation_energy_eV_per_atom": -0.409, "structure_is_from": "Alexandria"}, {"formula": "Ir", "share_of_atoms": 0.111}], "energy_above_that_mixture_meV_per_atom": 70}, "structure": {"cell": {"a": 8.157, "c": 3.858}, "sites": [["Ti", "2a", 0, 0, 0], ["Ir", "8h", 0.3347, 0.3347, 0], ["Ir", "8i", 0.331, 0, 0]], "relaxed_in": "r²SCAN", "before_relaxation": {"source": "a calculated one from the Open Quantum Materials Database", "space_group": "I4/mmm", "cell": {"a": 8.197, "c": 3.871}, "sites": [["Ti", "2a", 0, 0, 0], ["Ir", "8h", 0.3349, 0.3349, 0], ["Ir", "8i", 0.331, 0, 0]]}}, "notes_on_the_results": {"notes": ["No lower state came from starting with parallel or opposed spins."]}, "run_times": {"relaxation_and_ground_state": ["The learned potential PET-MAD, first guess at the structure, which DFT may not use (9 atoms): 11 s on 4 vCPUs (AMD EPYC).", "r²SCAN single point, 16 runs: from 9 s to 46 s (both of those: 9 atoms, 320 k-points, spin-polarised, light settings) on 4 vCPUs, summing to 5.7 min.", "r²SCAN single point, 2 runs (spin-polarised, light settings): 15 s (18 atoms, 180 k-points) and 25 s (9 atoms, 320 k-points) on 16 vCPUs.", "r²SCAN relaxation (9 atoms, 320 k-points, 5 steps): 4 s on 16 vCPUs (AMD EPYC).", "r²SCAN single point with band energies (9 atoms, 360 k-points, bands at 159 k-points): 14 s on 4 vCPUs (AMD EPYC 9R45).", "r²SCAN single point with density of states (9 atoms, 192 k-points, 1,536-point k-mesh for the density of states): 10 s on 4 vCPUs (AMD EPYC 9R45).", "r²SCAN+SOC single point with density of states (9 atoms, 192 k-points, 1,536-point k-mesh for the density of states): 4 s on one H100 GPU.", "Together these used 37 vCPU-minutes and 4 s of an H100."]}}